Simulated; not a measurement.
{"formula": "Ca2Mg12Au7", "space_group": "P-6", "property": "plasma frequency and Fermi velocity", "method": {"name": "r²SCAN", "program": "The DFT code and BoltzTraP2 26.3.1", "known_error": "In our tests on 28 metals, its plasma frequencies missed the measured ones by 13% in the median and were mostly too high, most of all in the magnets Fe and FeSn, at 1.7 and 2.6 times the measured."}, "notes": ["BoltzTraP2 interpolated the bands from 3136 irreducible k-points. The sums over the Fermi surface are at 300 K, without spin–orbit coupling. The plasma frequency is Drude's, unscreened. All electrons are taken to have one mean free path λ, which isn't calculated. Correlations that make electrons heavier are left out."], "structure": {"cell": {"a": 11.056, "c": 4.157}, "sites": [["Ca", "1a", 0, 0, 0], ["Ca", "1d", "1/3", "2/3", 0.5], ["Mg", "3j", 0.1004, 0.3867, 0], ["Mg", "3j", 0.3887, 0.2151, 0], ["Mg", "3k", 0.053, 0.7659, 0.5], ["Mg", "3k", 0.5385, 0.1113, 0.5], ["Au", "1e", "2/3", "1/3", 0], ["Au", "3j", 0.0806, 0.6197, 0], ["Au", "3k", 0.2488, 0.0431, 0.5]], "relaxed_in": "r²SCAN", "starting_structure": "a calculated one from the Alexandria database"}, "values": {"plasma_frequency_eV": 4.56, "rms_fermi_velocity_1e5_m_per_s": 6.49, "resistivity_times_mean_free_path_1e-16_ohm_m2": 16.6, "lowest_plasma_frequency_eV": 4.18, "highest_plasma_frequency_eV": 5.24, "resistivity_times_mean_free_path_along_best_axis_1e-16_ohm_m2": 12.6, "resistivity_times_mean_free_path_along_worst_axis_1e-16_ohm_m2": 19.8}, "ground_state": {"method": "r²SCAN", "program": "dft", "energy_above_hull_meV_per_atom": 0, "magnetic_order": "none"}, "notes_on_the_results": {"notes": ["The plasma frequency is 4.18 eV in the ab plane and 5.24 along c, with a root mean square of 4.56. On their own k-mesh, these sums have 0.40 states per eV and atom at the Fermi level.", "The resistivity times λ is 19.8 × 10⁻¹⁶ Ω m² in the ab plane and 12.6 along c, with a harmonic mean of 16.6."]}, "run_times": {"this_property": ["r²SCAN single point with band energies, 16 runs (21 atoms, 160 k-points): from 15 s (bands at 30 k-points) to 3.3 min (bands at 627 k-points) on 16 vCPUs, summing to 23 min.", "BoltzTraP2, band interpolation and Boltzmann transport, 6 runs (21 atoms): from 5 s (10 bands, 30 irreducible k-points) to 62 s (12 bands, 3,136 irreducible k-points) on 4 vCPUs (Intel Xeon), summing to 1.8 min.", "Together these used 6.3 vCPU-hours."]}}